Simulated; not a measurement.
{"property": "formation energy and charge levels of a defect in a 2D semiconductor or insulator", "host": "monolayer WSe₂ (2H)", "formula": "WSe2", "defect": "Nb on a site of W beside a vacancy on a site of Se", "symbol": "Nb_W–v_Se", "series": ["Atoms on a site of W, beside a vacancy on a site of Se, in monolayer WSe₂, with what is put in changing", "Monolayers with Nb on the site of a cation beside a vacancy on the site of an anion, with the host changing"], "method": "Plane-wave PAW DFT in our DFT code, on a free-standing monolayer that repeats only in its plane, with no symmetry and no vibrations. r²SCAN+rVV10 made 60 rough relaxations in a cell of 48 sites at one k-point, from different sites, remade bonds, random moves and net spins, and from the lowest neutral shapes among 120 relaxations in the learned potential PET-MAD and in another. r²SCAN+rVV10 relaxed the lowest few at each charge in the main cell of 108 sites at Γ, and HSE06, which has no dispersion here, relaxed the lowest few of those, and each charge's shape at the next. r²SCAN+rVV10 also tried HSE06's lowest. rev-vdW-DF2 relaxed only r²SCAN+rVV10's lowest, or failing that HSE06's. Each of these three functionals has its own lattice, which is held. Forces were brought under 0.025 eV/Å. The charges from −2 to +2 were tried. The screened hybrid is a single point on HSE06's structure. It is r²SCAN with a share of exact exchange that follows the sheet's calculated screening, from 6% at short range to 100% at long range. Spin–orbit coupling is only in the values that name it, which are single points with any moment along the normal. Each listed charge's lowest state in the main cell was tested by our DFT code's search for lower electronic states. A charged cell is corrected to a lone defect by our own form of the dielectric-slab correction (after Komsa and others, Phys. Rev. X 4, 031044), with r²SCAN+rVV10's static polarisabilities and the far atoms' potentials.", "lab_check_and_known_error": "This kind missed its lab check for levels, sites and ionisation energies, and passed it for the type of doping. The levels were measured by tunnelling in Mo and W dichalcogenides on substrates, while these sheets are free, and are themselves uncertain by 0.1 to 0.35 eV. With spin–orbit shifts added, HSE06's one-electron levels missed 21 measured depths by 0.30 eV on average (14% of the gap, against a mark of 10%), mostly by being shallower, and ordered 87% of clearly different pairs rightly. Its charge transition levels missed 12 by 0.29 eV (15%), the screened hybrid's by 0.27 (14%), and both ordered only 55% rightly. HSE06 had the measured type of doping in 24 of 26 cases, and the site, shape or spin in 10 of 14, some of them measured on thicker crystals, and two hosts' ionisation energies missed by 3% on average. Before doubtful measurements were set aside those were 25 of 29, 10 of 15 and, for three hosts, 6%. No formation energy was checked against a measurement. In r²SCAN+rVV10, and mostly in Mo and W dichalcogenides, a cell about twice as large moved formation energies and levels by 0.02 eV on average (under 1% of the mean energy or gap), though a shallow carrier's can move by 0.2. In that functional VASP repeated 49 formation energies to 0.02 eV on average (0.7% of their mean size), and 99 levels to under 0.01 eV (0.3% of the gap). In 59 cases from across this kind, a search with three times the starts found an HSE06 state that was over 0.1 eV lower (4% of a typical gap) at 10 of 195 charges, by up to 0.85 eV, though at none in a Mo or W dichalcogenide.", "definitions": "A defect counts as named while its guests stay near their sites and no other atom leaves its own by most of a bond. Other defects of the same atoms, such as swaps, weren't searched in full. Charge transition levels are thermodynamic, between the lowest shapes and spins found at each charge, and include the weakly screened energy of charging a sheet in vacuum. Of the band gaps, only the screened hybrid's and G₀W₀'s have that energy too, so a level just beyond another method's edge (a negative depth) can be inside a free sheet's gap. The screened hybrid's depths can be a few tenths of an eV too large, as its gap is mostly wider than G₀W₀'s and lacks spin–orbit coupling. A substrate or a dielectric would narrow the gap, and make donors and acceptors shallower. A carrier spreads over the cell if its mean weight on the outer half of the atoms is over 60% of that on all. A charge that is only such a carrier isn't counted, and a method that doesn't hold a charge has no value for its levels. A defect that is positive at mid-gap acts as a donor, and one that is negative as an acceptor, while a neutral one may still be a deep trap. There two charges are given where a level lies within 0.1 eV, and a neutral defect's spread carrier counts as given up. The screening length is 2π times the in-plane polarisability. One-electron levels are Kohn–Sham eigenvalues above that method's valence band, aligned by the far atoms with no charge correction. They're among the ten bands on either side of the last filled one, less those that spread over the cell. Without spin or spin–orbit coupling each holds two electrons. HSE06's solid reservoirs have r²SCAN+rVV10's cells, which are scaled to its own minimum unless they hold layers, chains or molecules. In a limit that is rich in one of the host's elements, the monolayer sets the other's, and no further compound is considered. A method in which the monolayer is unstable against its elements has no such limits. Heights count from the bent sheet, and nearest atoms are in Å from the defect's middle, with z along the normal. Moments are Hirshfeld's. A small v is a vacancy.", "notes": ["At the charge +2, r²SCAN+rVV10 didn't hold a further hole at the defect.", "In r²SCAN+rVV10 the level to the charge -2 lies well inside the conduction band, and isn't listed.", "In the screened hybrid the charge +1 is stable over less than 0.15 eV, which is within the method's error."], "host_values": {"lattice_constants_Å": {"HSE06": [3.287], "r²SCAN+rVV10": [3.299], "rev-vdW-DF2": [3.304]}, "bonds_in_HSE06_Å": {"W–Se": [2.52]}, "band_gap_eV": {"HSE06": 2.08, "screened hybrid": 2.58, "r²SCAN+rVV10": 1.7, "rev-vdW-DF2": 1.6, "r²SCAN+rVV10 with spin–orbit coupling": 1.41, "G₀W₀ from r²SCAN, on HSE06's structure": 2.35}, "valence_band_from_the_vacuum_eV": {"HSE06": -5.47, "screened hybrid": -5.77, "r²SCAN+rVV10": -5.34, "rev-vdW-DF2": -5.31, "r²SCAN+rVV10 with spin–orbit coupling": -5.09}, "static_screening_length_in_r²SCAN+rVV10_Å": 44.1, "formation_energy_eV_per_formula_unit": {"HSE06": -1.94, "r²SCAN+rVV10": -1.62, "rev-vdW-DF2": -1.48}}, "formation_energy_when_neutral_eV": {"caution": "Some of these results are doubtful; see the notes after them.", "from bcc Nb, bcc W and solid Se (P3_121)": {"HSE06": 1.93, "r²SCAN+rVV10": 1.86, "rev-vdW-DF2": 1.84}, "on the two limits": "They are lower bounds, since a guest's own compounds with the host's elements may form first, which can raise them by several eV.", "W-rich, with Nb from bcc Nb": {"HSE06": 0.95, "r²SCAN+rVV10": 1.05, "rev-vdW-DF2": 1.1}, "Se-rich, with Nb from bcc Nb": {"HSE06": -0.02, "r²SCAN+rVV10": 0.24, "rev-vdW-DF2": 0.36}, "notes_on_the_results": {"caution": ["In rev-vdW-DF2 a carrier spreads over the cell, unlike in HSE06."]}}, "energy_to_part_it_into_its_two_neutral_defects_eV": {"HSE06": 0.11, "r²SCAN+rVV10": 0.07, "rev-vdW-DF2": 0.04}, "charge_with_the_Fermi_level_at_mid_gap": {"HSE06": "-1", "screened hybrid": "-1", "r²SCAN+rVV10": "-1", "rev-vdW-DF2": "-1"}, "charges_stable_within_the_gap": {"HSE06": [0, -1], "screened hybrid": [1, 0, -1]}, "charge_transition_levels": [{"transition": "(+1/0)", "caution": "Some of these results are doubtful; see the notes after them.", "from_the_vacuum_eV": {"HSE06": -5.74, "screened hybrid": -5.73}, "above_the_valence_band_eV": {"HSE06": -0.27, "screened hybrid": 0.04}, "below_the_conduction_band_eV": {"HSE06": 2.34, "screened hybrid": 2.54}, "notes_on_the_results": {"caution": ["The defect overlaps its images, so this value depends on the cell's size."]}}, {"transition": "(0/-1)", "caution": "Some of these results are doubtful; see the notes after them.", "from_the_vacuum_eV": {"HSE06": -4.93, "screened hybrid": -4.93, "r²SCAN+rVV10": -4.89, "rev-vdW-DF2": -4.9, "r²SCAN+rVV10 with spin–orbit coupling": -4.73}, "above_the_valence_band_eV": {"HSE06": 0.54, "screened hybrid": 0.84, "r²SCAN+rVV10": 0.46, "rev-vdW-DF2": 0.42, "r²SCAN+rVV10 with spin–orbit coupling": 0.36}, "below_the_conduction_band_eV": {"HSE06": 1.53, "screened hybrid": 1.74, "r²SCAN+rVV10": 1.25, "rev-vdW-DF2": 1.18, "r²SCAN+rVV10 with spin–orbit coupling": 1.06}, "notes_on_the_results": {"caution": ["In rev-vdW-DF2 and r²SCAN+rVV10 with spin–orbit coupling a carrier spreads over the cell, unlike in HSE06."]}}], "agreement_of_the_methods": "HSE06, r²SCAN+rVV10 and rev-vdW-DF2 agree on the sign of the formation energy from the elements, and span 0.09 eV, or 5% of the largest. HSE06, screened hybrid, r²SCAN+rVV10 and rev-vdW-DF2 agree on its charge at mid-gap. From the vacuum, the 2 functionals' (+1/0) levels span 0.01 eV, or 0% of HSE06's gap. From the vacuum, the 4 functionals' (0/-1) levels span 0.04 eV, or 2% of HSE06's gap.", "states": [{"charge": 1, "method": "HSE06", "net_spin_μB": 0, "structure": "One Nb lies 0.20 Å sideways from a site of W, with 5 Se at 2.54 and 2.58 (×4) Å and 6 W at 3.04 (×2), 3.28 (×2) and 3.51 (×2) Å. A site of Se is empty, and around it W–W is 3.07 Å, against 3.29 Å in the perfect sheet. The two sites are 2.52 Å apart.", "Bader_charges_e": ["Nb +1.37"], "one_electron_levels_in_the_gap_eV": {"HSE06": ["0.22: empty, 63% on W, 31% on Se, 6% on Nb", "1.83: empty, 61% on W, 31% on Se, 9% on Nb", "2.05: empty, 52% on W, 33% on Se, 15% on Nb"]}, "charge_correction_eV": 0.67, "nearest_atoms": ["Nb 0.00 -0.85 -0.05", "Se 1.63 -1.95 1.62", "Se -1.63 -1.95 1.62", "Se 1.64 -2.01 -1.68", "Se -1.64 -2.01 -1.68", "Se 0.00 0.87 -1.92", "W -1.53 1.77 -0.16", "W 1.54 1.77 -0.16", "Se 3.15 0.88 1.58", "Se -3.15 0.88 1.58", "Se -1.58 3.61 1.57", "Se 1.58 3.61 1.57", "W 3.27 -1.02 -0.05", "W -3.27 -1.02 -0.05", "W 1.70 -3.92 0.00", "W -1.70 -3.92 0.00"]}, {"charge": 0, "method": "HSE06", "net_spin_μB": 1, "structure": "One Nb lies 0.18 Å sideways from a site of W, with 5 Se at 2.54 and 2.58 (×4) Å and 6 W at 3.05 (×2), 3.28 (×2) and 3.48 (×2) Å. A site of Se is empty, and around it W–W is 3.07 Å, against 3.29 Å in the perfect sheet. The two sites are 2.52 Å apart.", "largest_moments_μB": ["W 0.27", "W 0.27", "Nb 0.12"], "Bader_charges_e": ["Nb +1.38"], "one_electron_levels_in_the_gap_eV": {"HSE06": ["1.83: up, empty, 61% on W, 31% on Se, 9% on Nb", "2.03: up, empty, 47% on W, 34% on Se, 18% on Nb", "0.45: down, empty, 58% on W, 31% on Se, 11% on Nb", "1.86: down, empty, 61% on W, 31% on Se, 8% on Nb", "2.06: down, empty, 50% on W, 35% on Se, 15% on Nb"], "r²SCAN+rVV10 with spin–orbit coupling": ["1.25 (×2): empty"]}, "nearest_atoms": ["Nb 0.00 -0.86 -0.07", "Se -1.63 -1.93 1.61", "Se 1.63 -1.93 1.61", "Se 0.00 0.88 -1.92", "Se -1.64 -2.00 -1.70", "W -1.53 1.78 -0.16", "Se 1.64 -2.00 -1.70", "W 1.53 1.78 -0.15", "Se 3.15 0.88 1.58", "Se -3.15 0.88 1.58", "Se 1.58 3.62 1.57", "Se -1.58 3.62 1.57", "W -3.27 -1.01 -0.06", "W 3.27 -1.01 -0.06", "W 1.69 -3.90 -0.01", "W -1.69 -3.90 -0.01"]}, {"charge": -1, "method": "HSE06", "net_spin_μB": 0, "structure": "One Nb lies 0.05 Å along the normal and 0.11 Å sideways from a site of W, with 5 Se at 2.55 (×3) and 2.57 (×2) Å and 6 W at 3.11 (×2), 3.27 (×2) and 3.38 (×2) Å. A site of Se is empty, and around it W–W is 3.06 Å, against 3.29 Å in the perfect sheet. The two sites are 2.52 Å apart.", "Bader_charges_e": ["Nb +1.39"], "one_electron_levels_in_the_gap_eV": {"HSE06": ["1.99: empty, 64% on W, 29% on Se, 6% on Nb"], "r²SCAN+rVV10 with spin–orbit coupling": ["1.29 (×2): empty"]}, "charge_correction_eV": 0.75, "nearest_atoms": ["Nb 0.00 -0.89 -0.11", "Se -1.62 -1.89 1.61", "Se 1.62 -1.89 1.61", "W 1.53 1.82 -0.14", "W -1.53 1.82 -0.14", "Se 0.00 0.92 -1.90", "Se 1.64 -1.97 -1.74", "Se -1.64 -1.97 -1.74", "Se 3.15 0.90 1.58", "Se -3.15 0.90 1.57", "Se -1.58 3.65 1.58", "Se 1.58 3.65 1.58", "W 3.27 -0.99 -0.06", "W -3.27 -0.99 -0.06", "W 1.64 -3.84 -0.02", "W -1.64 -3.84 -0.02"]}], "run_times": ["r²SCAN+rVV10 single point in our DFT code (48 atoms): 18 s on 4 vCPUs (AMD EPYC).", "r²SCAN+rVV10 rough relaxations of the search, up to eight in turn, in our DFT code, 14 runs (47 atoms): 70 to 1,457 s each on 4 vCPUs (AMD EPYC, Intel Xeon).", "relaxations with a learned potential, and not DFT (47 atoms): 6 s on one shared H100.", "relaxations with the learned potential PET-MAD, and not DFT (47 atoms): 66 s on 16 vCPUs (Intel Xeon).", "r²SCAN+rVV10 single point in our DFT code, 4 runs (107 to 108 atoms): 36 to 102 s each on 16 vCPUs (AMD EPYC).", "r²SCAN+rVV10 relaxation in our DFT code, 6 runs (107 atoms): 72 to 250 s each on 16 vCPUs (AMD EPYC, Intel Xeon).", "HSE06 single point in our DFT code (108 atoms): 14 s on one H200.", "HSE06 relaxation in our DFT code, 4 runs (107 atoms): 236 to 511 s each on 16 vCPUs (AMD EPYC).", "HSE06 search for a lower electronic state in our DFT code, 2 runs (107 atoms): 42 to 104 s each on one H200.", "screened hybrid single point in our DFT code (108 atoms): 24 s on one H100.", "screened hybrid single point with a search for a lower electronic state in our DFT code, 2 runs (107 atoms): 46 to 54 s each on one H200.", "rev-vdW-DF2 single point in our DFT code (108 atoms): 27 s on 16 vCPUs (AMD EPYC).", "rev-vdW-DF2 relaxation with a search for a lower electronic state in our DFT code, 3 runs (107 atoms): 79 to 265 s each on 16 vCPUs (AMD EPYC).", "r²SCAN+rVV10 search for a lower electronic state in our DFT code, 2 runs (107 atoms): 348 to 353 s each on 16 vCPUs (AMD EPYC).", "screened hybrid single point with a search for a lower electronic state in our DFT code (107 atoms): 116 s on one H100.", "r²SCAN+rVV10 spin–orbit single point in our DFT code (108 atoms): 14 s on one H100.", "r²SCAN+rVV10 spin–orbit single point with a search for a lower electronic state in our DFT code, 2 runs (107 atoms): 18 to 34 s each on one H200.", "HSE06 search for a lower electronic state in our DFT code (107 atoms): 2,633 s on 16 vCPUs (AMD EPYC)."]}